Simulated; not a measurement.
{"material": "amorphous Hf₆₇Zr₃₃ oxynitride with 14% N", "nominal_atomic_percent": {"Hf": 23.35, "N": 9.12, "O": 56.03, "Zr": 11.5}, "how_its_cells_were_made": "The learned potential PET-MAD-S 1.6 cooled 6 melts of about 100 atoms (starting temperature 4400 to 4500 K) at 97 to 880 K/ps, with its pressure corrected to DFT's, to 45% of their starting temperature, and then to 300 K in a few ps. VASP, in r²SCAN+rVV10 without spin, then relaxed each glass's atoms and volume at 0 K. Springs kept the hot anions from pairing. So fast a quench leaves more disorder than a real glass has, and the composition may really crystallise or unmix.", "cell": "Number 5 of 6. One cell's values scatter about the glass's.", "atoms_in_the_cell": {"Hf": 24, "N": 10, "O": 57, "Zr": 12}, "structure": {"method": "A learned potential's quench, last relaxed in r²SCAN+rVV10 by our DFT code.", "cubic_cell_side_angstrom": 10.79, "positions_angstrom": {"Hf": [[10.06, 10.76, 6.69], [7.84, 9.64, 3.69], [10.7, 3.45, 0.82], [7.05, 10.57, 8.42], [7.81, 3.99, 1.83], [2.47, 3.22, 6.31], [5.46, 2.05, 6.37], [3.7, 6.63, 5.28], [7.24, 5.1, 4.69], [4.07, 10.58, 10.56], [0.98, 1.35, 9.01], [2.06, 7.67, 2.41], [6.65, 8.01, 0.23], [2.03, 0.83, 4.13], [5.27, 2.03, 2.67], [9.69, 6.87, 1.98], [1.05, 10.51, 1.05], [6.78, 2.69, 9.92], [3.39, 2.96, 10.12], [9.91, 8.58, 9.88], [1.35, 5.06, 8.7], [4.74, 10.14, 5.39], [8.66, 5.58, 9.84], [4.89, 9.05, 2.54]], "N": [[2.44, 0.92, 10.47], [2.09, 2.96, 8.4], [5.95, 9.11, 4.27], [8.57, 7.45, 0.27], [3.02, 9.06, 1.03], [9.37, 3.82, 5.14], [0.25, 0.06, 4.93], [2.93, 5.24, 9.95], [9.61, 6.91, 8.63], [9.2, 8.36, 3.18]], "O": [[5.41, 0.15, 7.16], [3.38, 2.4, 3.36], [3.91, 8.62, 6.45], [8.58, 0.58, 3.03], [1.89, 3.35, 0.74], [9.38, 2.69, 2.26], [1.07, 2.6, 4.94], [0.59, 4.25, 2.77], [1.23, 0.01, 7.58], [4.97, 1.55, 9.91], [7.01, 1.85, 7.92], [7.81, 4.17, 8.55], [6.81, 8.73, 7.4], [5.54, 7.13, 1.6], [8.75, 9.4, 5.57], [10.05, 1.76, 7.9], [0.92, 1.2, 2.48], [6.8, 3.61, 6.15], [4.47, 6.35, 7.27], [9.45, 5.08, 0.96], [4.52, 7.34, 10.13], [8.28, 5.65, 3.06], [4.8, 0.27, 1.69], [3.36, 1.38, 5.89], [5.41, 5.82, 4.74], [6.78, 2.17, 1.28], [9.85, 10.01, 0.71], [3.69, 7.67, 3.57], [4.39, 3.58, 1.27], [5.72, 1.24, 4.56], [5.2, 4.0, 9.36], [6.52, 3.63, 3.38], [1.7, 7.11, 8.37], [4.38, 3.71, 6.75], [0.51, 6.75, 3.38], [10.58, 4.41, 9.7], [8.65, 2.96, 10.77], [1.05, 9.36, 2.84], [8.95, 9.77, 8.47], [5.91, 9.51, 9.73], [1.78, 7.74, 5.49], [6.83, 9.39, 1.69], [3.39, 9.2, 8.92], [9.83, 6.69, 5.48], [8.71, 1.3, 5.76], [0.7, 7.3, 0.73], [3.07, 5.92, 1.71], [6.62, 6.59, 9.09], [7.6, 0.68, 10.13], [10.69, 8.77, 6.83], [0.98, 9.3, 9.84], [10.67, 1.46, 0.03], [1.08, 4.78, 6.69], [7.43, 6.09, 6.5], [6.81, 4.85, 0.33], [2.6, 4.97, 4.64], [3.49, 10.27, 3.86]], "Zr": [[8.71, 3.0, 6.94], [5.97, 5.04, 7.67], [2.46, 7.65, 10.23], [10.7, 8.56, 4.6], [8.69, 7.66, 6.96], [0.21, 5.14, 4.83], [4.71, 5.51, 0.36], [5.08, 8.07, 8.21], [1.88, 8.8, 7.31], [2.59, 4.11, 2.55], [9.93, 1.89, 4.14], [8.73, 0.97, 0.96]]}}, "density": {"method": "The volume that VASP's r²SCAN+rVV10 gave after the learned potential's quench.", "known_error": "It was 4% from the measured density (root mean square) in 45 oxide glasses and dense films.", "g_per_cm3": 8.5}, "thermal_conductivity": {"method": "Calculated by the harmonic theory of Allen and Feldman, in r²SCAN+rVV10 without spin, by our plane-wave PAW DFT code. That relaxed the cell's atoms again at its volume, to 0.003 eV/Å, and found its force constants by perturbation theory, at 500 eV and Γ. They were interpolated to 4×4×4 wavevectors, with the long-ranged forces of the Born charges. A mode's diffusivity sums its couplings to the others by the heat flux, and we gave that sum's delta function a Gaussian's standard deviation of 1.1 meV, which is four spacings of the lower half of the modes. The modes have Bose–Einstein statistics, and the structure is frozen at every temperature. Anharmonicity, the long free paths of sound waves, any electrons' heat and a film's interfaces are left out.", "known_error": "It usually reads low, and it failed its check on films. For about 55 bulk oxide glasses at room temperature, it gave a median 0.8 of the measured value, and 0.65 to 1.1 for eight in ten. About a quarter of those were measured as diffusivities, which we multiplied by our own heat capacities. For 19 oxide and nitride films the median was 0.8 too, but that range was 0.5 to 1.6, and it predicted the changes between one laboratory's films no better than assuming none. In–Zn and In–Ga–Zn oxides read 0.45 to 0.75, and no oxide of Hf or Zr could be checked. Other temperatures are nearly unchecked, and the cold values can be much lower still, as Si₃N₄'s was at 100 K.", "at_300_k_w_per_m_k": 0.915, "along_x_y_and_z_at_300_k_w_per_m_k": [0.92, 0.911, 0.915], "by_temperature_w_per_m_k": {"100 K": 0.435, "150 K": 0.615, "200 K": 0.749, "250 K": 0.846, "300 K": 0.915, "400 K": 1.0, "500 K": 1.05, "600 K": 1.08}}, "dielectric_response": {"method": "Perturbation theory in r²SCAN+rVV10 by our DFT code, on a shifted 2×2×2 mesh, with the ions' part from the harmonic modes at Γ. One soft mode can dominate that part in a cell.", "known_error": "These weren't themselves checked against measurements. In 356 oxide cells both constants were a median 2% above those of a method in VASP, whose static constant erred by about 25% against measured oxides. That one was 1.6 to 1.8 times too high for five of nine films with much La or Zr, and only 0.4 to 0.6 of the four highest measured constants, those of Nb₂O₅, SrTa₂O₆, LaLuO₃ and a bismuth borate.", "electronic_dielectric_constant": 5.16, "static_dielectric_constant": 25.7, "mean_born_charges_e": {"Hf": 4.99, "N": -3.22, "O": -2.62, "Zr": 5.13}}, "notes_on_the_results": {"remarks": ["3 of the 6 melts showed Bragg peaks at first, and ended amorphous only when cooled again, faster."]}, "run_times": ["r²SCAN+rVV10 relaxation, perturbation theory with a field and Allen–Feldman sums in our DFT code (103 atoms): 555 s on 16 vCPUs (AMD EPYC)."]}